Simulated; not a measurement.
{"formula": "ZrSe", "space_group": "P-6m2", "property": "relaxed structure and formation energy", "method": {"name": "r²SCAN", "program": "dft", "known_error": "On compounds other than oxides and halides in our tests, it missed measured formation enthalpies by 0.06 eV per atom and volumes by 1.6% on average. Its competing phases and elements may have used any of our builds. Put on one zero, their energies agreed within 0.13 meV per atom in nine of ten, but about one magnetic run in fifty ended in another state."}, "notes": ["A learned potential took the relaxation's first steps, and DFT finished it. No distortion of lower symmetry was looked for, except any that an order of spins or orbitals brings, so the crystal may be unstable against one.", "The hull is built from a list of measured and predicted phases of these elements, in the same method. Most of those were relaxed by a learned potential and then loosely by DFT, which in a few left the potential's cell as it was.", "In our tests the cohesive energies of 22 transition metals missed by 0.4 eV per atom on average, and a compound carries its elements' errors in proportion.", "The states at the Fermi level are averaged over about 0.1 eV.", "The formation energy is relative to ω-Zr (lower in r²SCAN than its usual form) and trigonal Se.", "The relaxed crystal is itself among the listed phases, one from the Materials Project."], "values": {"formation_energy_eV_per_atom": -1.554, "energy_above_hull_meV_per_atom": 0, "cohesive_energy_eV_per_atom": 5.66, "band_gap_eV": 0.0, "states_at_fermi_level_per_eV_per_atom": 0.08, "unenhanced_sommerfeld_coefficient_mJ_per_K2_per_mol_of_atoms": 0.19, "density_g_per_cm3": 7.02, "volume_Å3_per_atom": 20.12, "magnetic_order": "none", "dimensions_of_bonding": 3, "is_polar": false, "nearest_neighbours_Å": {"Zr–Se": 2.75}, "neighbours": {"Zr": "6 Se at 2.75 Å and 8 Zr (6 at 3.58 and 2 at 3.63 Å) [ZrSe₆ trigonal prism]", "Se": "6 Zr at 2.75 Å"}, "lowest_mixture_of_other_formulas": [{"formula": "Zr5Se6", "space_group": "P-3m1", "share_of_atoms": 0.786, "formation_energy_eV_per_atom": -1.51, "structure_is_by_analogy": true}, {"formula": "Zr2Se", "space_group": "Pnnm", "share_of_atoms": 0.214, "formation_energy_eV_per_atom": -1.058, "structure_is_from": "the Materials Project"}], "energy_above_that_mixture_meV_per_atom": -141}, "structure": {"cell": {"a": 3.579, "c": 3.627}, "sites": [["Zr", "1a", 0, 0, 0], ["Se", "1d", "1/3", "2/3", 0.5]], "relaxed_in": "r²SCAN", "before_relaxation": {"source": "a calculated one from the Materials Project", "space_group": "P-6m2", "cell": {"a": 3.578, "c": 3.629}, "sites": [["Zr", "1a", 0, 0, 0], ["Se", "1d", "1/3", "2/3", 0.5]]}}, "notes_on_the_results": {"notes": ["Through its 6 Se, Zr shares faces with 2 Zr, edges with 6 Zr, and corners with 12 Zr (Zr–Se–Zr 136°).", "Learned potentials relaxed some other structures of this formula and put them higher, and DFT didn't calculate them. The nearest are in space groups P6_3/mmc and P4/nmm, and are estimated to lie about 95 and 165 meV per atom higher.", "No lower state came from starting with parallel spins.", "It has no gap, as the valence and conduction bands overlap, by at least 0.22 eV."]}, "run_times": {"relaxation_and_ground_state": ["r²SCAN single point, 4 runs (2 atoms): from 4 s (12×12×12 k-mesh, light settings) to 14 s (12×12×12 k-mesh, spin-polarised, light settings) on 4 vCPUs, summing to 30 s.", "r²SCAN relaxation, 2 runs (2 atoms): 11 s (14×14×14 k-mesh, 5 steps) and 16 s (6,498 k-points, 3 steps) on 4 vCPUs.", "r²SCAN single point with band energies, 4 runs (2 atoms, 11×11×11 k-mesh): from 3 s (bands at 23 k-points) to 20 s (bands at 1,209 k-points) on 4 vCPUs, summing to 38 s.", "Together these used 6.3 vCPU-minutes."]}}